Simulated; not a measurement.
{"film": "amorphous InGaZnO₄ of low density (4.75 g/cm³)", "defect": "one added F", "series": "Added F atoms in amorphous InGaZnO₄ of low density (4.75 g/cm³), from site to site", "method": "Plane-wave PAW DFT in our DFT code, at the one k-point (¼, ¼, ¼) and at the film's own fixed lattice. r²SCAN found the structures, with the middle of a smooth cutoff at 330 eV in the searches and then at 540 eV. HSE06, DD-PBE0 and HISS are single points at those structures, at 510 eV. DD-PBE0 has 1/ε∞ = 0.337 of exact exchange, by the film's calculated ε∞, and HISS is a double range-separated hybrid. An even number of electrons was relaxed without spin, and then tested for a lower magnetic state in r²SCAN, but not in the hybrids. \"HSE06, relaxed\" is no single point, but has each structure converged again in HSE06. At each charge DFT relaxed starting structures about the site. Where a first round of those gave a form of the wanted sort, with an even number of electrons, a learned potential proposed more. The lowest form of that sort was taken, which needn't be the lowest in the cell. Where hops were searched, it then settled, step by step, into any lower minimum that it reaches with its charge kept, either over less than 0.2 eV or, if that minimum is no hop away, by a way no higher than its lowest hop. The film wasn't annealed about it. Only the ion F⁻ was searched, between the film's atoms or in the place of an O that it pushes out. The first starts lay within about 3.5 Å of the chosen O, and were followed wherever they relaxed to. A formation energy has the Fermi level at the same method's conduction edge, counts F from ½F₂ at rest, and has Kumagai and Oba's correction for a charge's images. The edges are from a 2×2×2 mesh through Γ. Electrons that spread over more than a quarter of the atoms are the band's, and give no value. Atoms' charges and spins, lengths and harmonic wavenumbers are r²SCAN's, the last with all but the defect's own atoms held. A free energy adds the ideal gases, those atoms' modes and an O₂'s spin states, less the chosen O's three modes for each O of the film that those atoms include or replace, and no other change in the film's vibrations or edges. To see whether the glass itself had relaxed, each of r²SCAN's forms was undone and relaxed, which can miss a gain. A form one hop away wasn't, and may include one. It's the end of a hop that was recorded, and others may end lower. In, Ga and Zn count as bonded to O, F or N within 2.65, 2.35 and 2.5 Å, and to Cl within 0.35 more. Two anions are bonded within 2.1 Å, or 2.3 with Cl. A metal's count of O leaves out an added O₂. Its bond to O is broken or made if it passes that length by 0.15 Å on both sides. Coordinates are in Å from the middle of the defect's anions, or from the O that has most of a lone hole, as are a form's distances to the chosen site and to other forms. The film's change leaves out any atom that is added or taken out, with its bonds.", "film's_making": "The film is modelled by 8 cubic, periodic and stoichiometric cells of 168 atoms, with no surface and no hydrogen of their own. A learned potential cooled each from a melt, at 10 K/ps from 1,900 to 700 K, in a swollen box that it then released, which left it less dense, with wider voids. r²SCAN relaxed the cells to zero pressure, though a cube keeps a shear stress of about 1 GPa, and aged them: it put a vacancy (neutral, and +2) or a proton at each O, or a hydride beside each metal atom, relaxed, undid that and relaxed again, and kept any form that was over 0.04 eV lower with no O–O or metal–metal bond. A wider search can still find lower ones. A sputtered or ALD film isn't made so, and its structure may differ.", "known_errors": "At 30 sites of ten such defects in three compositions, r²SCAN's search was repeated with up to twice the starts and other random shakes. Of their 55 forms, 51 kept their energy within 0.05 eV. The other four differed by 0.3 to 0.5 eV (20 to 35% of r²SCAN's mean gap), two each way, so a search can miss a lower form. In cells four times as large, relaxed again in r²SCAN at the lower cutoff and with no new search, 55 formation energies moved by 0.13 eV, and 39 levels by 0.12 (root mean squares; both about 9% of that gap). Those of charged added O, of two holes and of two trapped electrons moved by up to 0.5. At the same structures, 16 r²SCAN levels differed in VASP by 0.04 eV, and 47 formation energies by 0.08 (root mean squares; 3 and 6% of that gap).", "lab_check": "No energy or level of this defect in an amorphous film was compared with a measurement, so those and their trends with composition are unchecked. In crystals, the enthalpies of making ZnF₂ and GaF₃ from their metals' oxides and F₂, with O₂ given off, were compared with measured ones, at 298 K and with r²SCAN's harmonic modes. HSE06's were 2.5% off (0.05 eV for each F; a root mean square), within our bar of 0.2 eV, r²SCAN's and DD-PBE0's 3%, and HISS's 6%. HSE06's gap of amorphous InGaZnO₄ is 21% under measured ones, and DD-PBE0's and HISS's are 8 to 9% over.", "cell": {"atoms": "In24 Ga24 Zn24 O96", "side_Å": 13.92, "film's_density_g/cm³": 4.75}, "site": "cell 1, site 149, an O that was chosen at random, apart from its cell's others", "cell's_gap_eV": {"r²SCAN": 1.61, "HSE06": 2.76, "DD-PBE0": 4.31, "HISS": 3.64, "HSE06, relaxed": 2.82}, "calculated_static_permittivity_in_the_correction": 8.0, "charges": [{"charge": "−1", "starting_structures": "45", "it_is": "a fluoride ion", "its_anions": [{"atom": "F", "its_metals_(and_how_many_O_each_has)": "In at 2.14 Å (4 O), In at 2.22 Å (5 O)", "Bader_charge_e": -0.78}], "from_the_chosen_site_Å": 4.69, "film's_change": {"furthest_move": "In by 1.02 Å", "move_over_0.5_Å": "2 In, 1 Zn and 1 O", "bonds_broken": "3 In–O and 1 Zn–O", "bonds_made": "2 In–O and 1 Zn–O"}, "atoms_within_3.5_Å_xyz": "F 0.00 0.00 0.00; In 1.25 1.66 -0.51; In 1.34 -1.43 1.05; O 2.51 0.27 0.68; O 0.79 -0.94 3.01; O 2.38 0.90 -2.06; O 0.02 -3.15 1.22; O 2.63 -2.07 -0.68", "its_own_atoms'_wavenumbers_cm⁻¹": [352, 279, 135], "formation_energy_eV": {"r²SCAN": -3.37, "HSE06": -3.33, "DD-PBE0": -3.91, "HISS": -3.7, "HSE06, relaxed": -3.35}, "of_which_the_images'_correction_in_r²SCAN_eV": 0.11, "to_add_for_a_free_energy_eV": {"against": "1 bar of F₂", "100 °C": 0.31}}], "notes": ["At charge −1, this is the form into which it settled while its hops were searched, 0.03 eV under the first search's lowest in r²SCAN."], "note_on_the_runs": "A run of rough relaxations has up to four, with the time of all and the steps of the longest.", "run_times": ["rough r²SCAN relaxations of a search, in our DFT code, 14 runs (168 to 169 atoms): 124 to 2,885 s each on 4 vCPUs (AMD EPYC, Intel Xeon).", "relaxations with a learned potential, and not DFT (169 atoms): 7 s on one shared H100.", "r²SCAN relaxation and single point, in our DFT code, 2 runs (169 atoms): 473 to 501 s each on 8 vCPUs (AMD EPYC 9755, Intel Xeon).", "single points in HSE06, DD-PBE0, HISS, with the search for lower states, in our DFT code, 2 runs (169 atoms): 45 s each on one H100.", "HSE06 relaxation and single point, in our DFT code, 2 runs (169 atoms): 27 to 29 s each on one H100.", "r²SCAN force constants by finite differences, in our DFT code, 3 runs (168 to 169 atoms): 288 to 763 s each on 8 vCPUs (AMD EPYC, AMD EPYC 9755, Intel Xeon).", "the molecule F₂ in each method, with its modes, in our DFT code (2 atoms): 210 s on 8 vCPUs (Intel Xeon).", "rough r²SCAN relaxations of a search, in our DFT code (168 atoms): 8 s on one H200.", "r²SCAN relaxation and single point, in our DFT code (168 atoms): 14 s on one H200.", "single points in HSE06, DD-PBE0, HISS, with the search for lower states, in our DFT code (168 atoms): 44 s on one H200.", "HSE06 relaxation and single point, in our DFT code (168 atoms): 23 s on one H200.", "single points in r²SCAN, HSE06, DD-PBE0, HISS, with the search for lower states, in our DFT code (168 atoms): 162 s on one H200.", "single points in HSE06, with the search for lower states, in our DFT code (168 atoms): 43 s on one H200."]}